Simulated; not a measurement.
{"formula": "Mn2NiGa", "space_group": "I-4m2", "property": "magnetic ground state among collinear orders", "method": {"name": "r²SCAN", "program": "dft", "known_error": "On metals of V to Ni other than oxides and halides in our tests, it told rightly whether a magnet has a net moment or is an antiferromagnet in 82 of 96, made strong magnets' net moments 14% too large on average, and gave moments to 13 of 22 that have no magnetic order. Its competing phases and elements may have used any of our builds. Put on one zero, their energies agreed within 0.13 meV per atom in nine of ten, but about one magnetic run in fifty ended in another state."}, "notes": ["The moments are spins alone, and a site's is that within a sphere whose radius is about 0.4 of its atom's shortest bond.", "A label such as Mn1 counts that element's sites, in the structure's order.", "Moments that are too large can reverse the polarisation's sign, as they do in iron.", "In our tests r²SCAN made most magnetic metals' net moments too large, a few by over half. A weak moment can be several times too large, and even a large one may not be real.", "r²SCAN's large moments on Mn made several metals' volumes over 5% too large in our tests."], "caution": "Some of these results are doubtful; see the notes after them.", "values": {"magnetic_order": "ferrimagnetic", "kind_of_order_is_decided_in_this_method": true, "net_moment_μB_per_formula_unit": 0.6, "magnetisation_T": 0.14, "site_moments_μB": {"Mn1": -3.32, "Mn2": 3.64, "Ni": 0.21}, "spin_polarisation_at_fermi_level_percent": -8, "list_of_orders": [{"order": "the ground state's order (spins opposed in all of the Mn1–Mn2 pairs at 2.59 Å and none of the Mn1–Mn1 pairs at 3.85 Å)", "energy_meV_per_magnetic_atom": -237}, {"order": "spins opposed in 3/4 of the Mn1–Mn2 pairs at 2.59 Å and half of the Mn1–Mn1 pairs at 3.85 Å", "energy_meV_per_magnetic_atom": -207}, {"order": "spins opposed in half of the Mn1–Mn2 pairs at 2.59 Å and none of the Mn1–Mn1 pairs at 3.85 Å", "energy_meV_per_magnetic_atom": -110}, {"order": "parallel spins", "energy_meV_per_magnetic_atom": 0}]}, "structure": {"cell": {"a": 3.852, "c": 6.908}, "sites": [["Mn", "2a", 0, 0, 0], ["Mn", "2c", 0, 0.5, 0.25], ["Ni", "2b", 0, 0, 0.5], ["Ga", "2d", 0, 0.5, 0.75]], "relaxed_in": "r²SCAN", "starting_structure": "a calculated one from the Alexandria database"}, "ground_state": {"method": "r²SCAN", "program": "dft", "energy_above_hull_meV_per_atom": 26}, "notes_on_the_results": {"notes": ["By their coarse meshes of k-points, the list's energies can be several meV off.", "The polarisation is averaged over about 0.1 eV, and is negative since it favours the minority spin.", "Spins are opposed in all of the Mn1–Mn2 pairs at 2.59 Å.", "This is the lowest state found from 17 collinear starts. The list's distances and energies, per Mn, are from rougher runs with fewer k-points, on one structure close to the final one. With the two compared states relaxed and with the full k-points, this state lies 180 meV per Mn below parallel spins. The list leaves out further states, from −72 up."]}}